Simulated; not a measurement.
{"formula": "K2AgF5", "space_group": "C2/c", "property": "magnetic ground state among collinear orders", "method": {"name": "r²SCAN", "program": "dft", "known_error": "On insulators without a U in our tests, it told rightly whether a magnet has a net moment or is an antiferromagnet in 124 of 135, missed measured ordered moments by 0.4 μB on average, and gave an order to 9 of 22 that really have none. Its competing phases and elements may have used any of our builds. Put on one zero, their energies agreed within 0.13 meV per atom in nine of ten, but about one magnetic run in fifty ended in another state."}, "notes": ["The moments are spins alone, and a site's is that within a sphere whose radius is about 0.4 of its atom's shortest bond.", "A label such as F2 counts that element's sites, in the structure's order."], "caution": "Some of these results are doubtful; see the notes after them.", "values": {"magnetic_order": "antiferromagnetic", "kind_of_order_is_decided_in_this_method": true, "net_moment_μB_per_formula_unit": 0.0, "site_moments_μB": {"Ag": [0.81, -0.81], "F2": [0.16, -0.16], "F3": [0.16, -0.16]}, "list_of_orders": [{"order": "the ground state's order (spins opposed in all of the Ag–Ag pairs at 4.13 Å, all at 6.02 Å and half at 6.75 Å)", "energy_meV_per_magnetic_atom": -90}, {"order": "spins opposed in all of the Ag–Ag pairs at 4.13 Å, none at 6.02 Å and half at 6.75 Å", "energy_meV_per_magnetic_atom": -89}, {"order": "spins opposed in none of the Ag–Ag pairs at 4.13 Å, all at 6.02 Å and half at 6.75 Å", "energy_meV_per_magnetic_atom": -2.1}, {"order": "parallel spins (0.6 μB on Ag)", "energy_meV_per_magnetic_atom": 0}]}, "structure": {"cell": {"a": 12.086, "b": 6.018, "c": 8.267, "beta": 109.95}, "sites": [["K", "8f", 0.171, 0.4874, 0.3355], ["Ag", "4a", 0, 0, 0], ["F", "4e", 0, 0.0338, 0.25], ["F", "8f", 0.1292, 0.241, 0.5741], ["F", "8f", 0.1323, 0.234, 0.0566]], "relaxed_in": "r²SCAN", "starting_structure": "a calculated one from the Alexandria database"}, "ground_state": {"method": "r²SCAN", "program": "dft", "energy_above_hull_meV_per_atom": 24}, "notes_on_the_results": {"notes": ["By their coarse meshes of k-points, the list's energies can be several meV off.", "Spins are opposed in all of the Ag–Ag pairs at 4.13 Å. The pairs that F bridges at over 140° are Ag–F–Ag at 4.13 Å (169°), all opposed.", "This is the lowest state found from 16 collinear starts. The list's distances and energies, per Ag, are from rougher runs with fewer k-points, on one structure close to the final one. With the two compared states relaxed and with the full k-points, this state lies 92 meV per Ag below parallel spins. The list leaves out further states, from 0.0 up. In the list, the state at 0 is a metal.", "Without a U, the gap in r²SCAN of a compound with moments on an open d shell can be several times too narrow."]}}